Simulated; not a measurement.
{"formula": "MoMn2Pd9", "space_group": "P4/mmm", "property": "Bader charges", "method": {"name": "r²SCAN, with Bader's analysis of the density", "program": "our DFT code", "known_error": "In our tests on over 100 crystals, our DFT code's and VASP's mean charges of an element differed by 0.01 e in the median, and by about 0.3 e at most, in perchlorates, where our DFT code's match a calculation with all the electrons."}, "notes": ["Sites are numbered by element in the order of the structure's list, and are given only where an element's atoms differ by 0.05 e or more.", "A Bader charge is not an oxidation state: in a salt it's usually smaller, and in an alloy it also counts how the atoms share the space.", "Our own script averages the atoms' charges, and gives any maximum of the density on a bond between two like atoms of a non-metal or metalloid to those atoms.", "Electrons between the atoms, as in an electride, count as an atom's unless the density has a maximum there.", "The remaining notes are on the crystal's structure and ground state.", "r²SCAN can give a metal moments that are too large, or that the real one lacks, and can choose the wrong order."], "caution": "The crystal's structure or ground state is in some doubt; see the notes after the results.", "structure": {"cell": {"a": 3.888, "c": 11.813}, "sites": [["Mo", "1a", 0, 0, 0], ["Mn", "2g", 0, 0, 0.3373], ["Pd", "1c", 0.5, 0.5, 0], ["Pd", "2e", 0, 0.5, 0.5], ["Pd", "2h", 0.5, 0.5, 0.3306], ["Pd", "4i", 0, 0.5, 0.1615]], "relaxed_in": "r²SCAN", "starting_structure": "a calculated one from the Alexandria database"}, "values": {"mean_charges_e": {"Mo": 1.08, "Mn": 0.95, "Pd": -0.33}, "charges_of_unlike_sites_e": {"Pd1": -0.3, "Pd2": -0.35, "Pd3": -0.36, "Pd4": -0.32}, "mean_basin_volumes_Å3": {"Mo": 13.2, "Mn": 11.1, "Pd": 15.9}}, "ground_state": {"method": "r²SCAN", "program": "our DFT code", "energy_above_hull_meV_per_atom": 11, "magnetic_order": "antiferromagnetic", "kind_of_order_is_decided_in_this_method": false}, "notes_on_the_results": {"notes": ["The remaining notes are on the crystal's structure and ground state.", "The magnetic order is undecided, since the lowest states are too close to rank with confidence."]}, "run_times": {"this_property": ["Our DFT code, r²SCAN single point with Bader charges (24 atoms, 324 k-points, spin-polarised): 91 s on 16 vCPUs (AMD EPYC)."]}}